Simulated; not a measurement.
{"formula": "SrAg5In2", "space_group": "Immm", "property": "orbital make-up of the electronic states", "method": {"name": "r²SCAN, with Löwdin's projections of the states", "program": "our DFT code", "known_error": "In our tests on 61 crystals, our DFT code and VASP agreed within 0.05 eV on a centre and 1 point on a share nine times in ten, but another choice of orbitals often changes a share by 10 to 60% of itself, and typically moves a centre by 0.1 eV, or by 0.3 for an early metal's d and 0.7 for a metal's p."}, "notes": ["Our DFT code projects the states on free atoms' orbitals, made orthogonal by Löwdin's method, and our own script averages over energy, so counts and shares are approximate.", "A shell's centre is the mean energy of the middle 80% of its filled states, over all its element's atoms, and its marks are the means around their 10% and 90% points. Its count includes its share of the bonds, so a formally empty shell has one too.", "Energies are from the Fermi level, and states are counted down to −12 eV, or −17 for In 5s and In 5p. A shell may have gaps between its marks, so its centre is a mean and needn't be a level. Weight in a distant band can pull a mark far out, and the centre too.", "Densities of states are of both spins, and are converged to about 5%, except beside narrow peaks and in dips. Those at the Fermi level are averaged over about 0.1 eV, so beside a steep edge they take in its tail.", "The rest of the states lies in shells that aren't named, such as most elements' outer s, or in no orbital, as between the atoms. Most metals' empty p shells aren't projected on, so their neighbours' counts and shares take in part of that weight.", "The empty d shell of Sr is projected on for the shares, and not for the counts.", "The d shell of Sr is wide enough to take in part of the neighbours' states, so its weight at the Fermi level can be too high.", "These states are calculated without spin–orbit coupling, which would split In 5p."], "values": {"filled_shells": {"Ag 4d": {"electrons_per_atom": 9.8, "centre_eV": -4.91, "lower_mark_eV": -5.9, "upper_mark_eV": -3.9}, "In 5s": {"electrons_per_atom": 1.5, "centre_eV": -5.5, "lower_mark_eV": -7.6, "upper_mark_eV": -1.5}, "In 5p": {"electrons_per_atom": 2.6, "centre_eV": -2.35, "lower_mark_eV": -5.6, "upper_mark_eV": -0.3}}, "states_at_the_fermi_level_per_eV_per_atom": 0.37, "mean_states_per_eV_per_atom_in_ranges_from_the_fermi_level": {"−1.5 to 0 eV": 0.38, "−0.3 to 0 eV": 0.35, "0 to 0.3 eV": 0.38, "0 to 1.5 eV": 0.36}, "shares_at_the_fermi_level_percent": {"In 5p": 43, "Sr 4d": 19, "Ag 4d": 8, "In 5s": 5, "the rest": 25}, "states_at_the_fermi_level_per_eV_per_atom_of_its_element": {"Sr 4d": 0.55, "Ag 4d": 0.044, "In 5s": 0.075, "In 5p": 0.63}}, "structure": {"cell": {"a": 4.24, "b": 7.546, "c": 11.431}, "sites": [["Sr", "2a", 0, 0, 0], ["Ag", "2d", 0.5, 0, 0.5], ["Ag", "8l", 0, 0.187, 0.3749], ["In", "4j", 0.5, 0, 0.25]], "relaxed_in": "r²SCAN", "starting_structure": "a calculated one from the Alexandria database"}, "ground_state": {"method": "r²SCAN", "program": "our DFT code", "energy_above_hull_meV_per_atom": 82, "magnetic_order": "none"}, "notes_on_the_results": {"notes": ["Within 1.5 eV of the Fermi level the density of states, per eV and atom and averaged over about 0.1 eV, is highest (0.42) at −0.45 eV. Within 1.5 eV of the Fermi level it is lowest (0.31) at the upper end of that range."]}, "run_times": {"this_property": ["Our DFT code, r²SCAN single point with density of states, 2 runs (8 atoms, 10×10×10 k-mesh, 18×18×18 k-mesh for the density of states): 75 to 86 s each on 16 vCPUs (Intel Xeon).", "Of these, the runs added for the analysis of the shells (methods run: r²SCAN) used 20 vCPU-minutes.", "Of these, the runs added for the analysis of the Fermi level (methods run: r²SCAN) used 23 vCPU-minutes.", "A calculation may also rest on runs that weren't added for it."]}}